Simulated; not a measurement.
{"formula": "LiFeAs2O7", "space_group": "C2", "property": "infrared spectrum", "method": {"name": "r²SCAN+U (U = 2.5 eV on Fe), from the harmonic vibrations at Γ and the Born charges, with those charges from Berry phases, and with the electronic permittivity in HSE06", "program": "dft", "known_error": "In our tests of r²SCAN on 200 measured infrared and Raman lines of 41 crystals, half of the frequencies were within 1.6% and nine in ten within 7%, soft ones worst, but no intensity was compared with a measurement; none of those tests was on a magnet."}, "notes": ["In our tests HSE06's electronic permittivity was 5% below the measured one in MnO, and 7 to 25% below PBEsol+U's in four oxides.", "By symmetry, the optical modes are 14A + 16B, seen in both Raman and infrared spectra.", "Only a few kinds of bond are examined in naming a mode's motion, so it may also stretch others.", "The lines are at their harmonic, transverse frequencies. Stability away from Γ wasn't calculated. Intensities are areas, averaged over directions and for a mole of the formula as it's written. A relative one has the largest as 100. Brackets give the direction of the field that is absorbed. Only the main shares of the kinetic energy are given.", "The remaining notes are on the crystal's structure and ground state.", "In our tests on oxides, the gap in r²SCAN with a U missed measured ones by 0.5 eV on average, and was about as often too wide as too narrow.", "r²SCAN+U can choose the wrong magnetic order, or give one to a crystal that really has none."], "caution": "Some of these results are doubtful; see the notes after them.", "structure": {"cell": {"a": 6.698, "b": 8.316, "c": 4.759, "beta": 104.14}, "sites": [["Li", "2a", 0, 0, 0], ["Fe", "2a", 0, 0.6231, 0], ["As", "4c", 0.2164, 0.2864, 0.4078], ["O", "2b", 0, 0.2065, 0.5], ["O", "4c", 0.1073, 0.8063, 0.2759], ["O", "4c", 0.169, 0.4666, 0.2564], ["O", "4c", 0.251, 0.6429, 0.8251]], "relaxed_in": "r²SCAN+U (U = 2.5 eV on Fe)", "starting_structure": "a calculated one from the Materials Project"}, "values": {"infrared_active_lines": 30, "strongest_line_cm-1": 815, "its_intensity_km_per_mol": 1642, "total_intensity_km_per_mol": 8756, "highest_polar_longitudinal_frequency_cm-1": 999, "lines": [{"frequency_cm-1": 18, "symmetry": "B (⊥ b)", "relative_intensity": 6, "raman_active": true, "kinetic_energy": "O 49%, Li 46%"}, {"frequency_cm-1": 99, "symmetry": "A (∥ b)", "relative_intensity": 0, "raman_active": true, "kinetic_energy": "O 83%", "motion": "bends As₂O₇ groups"}, {"frequency_cm-1": 134, "symmetry": "B (⊥ b)", "relative_intensity": 3, "raman_active": true, "kinetic_energy": "As 43%, O 39%", "motion": "turns As₂O₇ groups"}, {"frequency_cm-1": 174, "symmetry": "B (⊥ b)", "relative_intensity": 10, "raman_active": true, "kinetic_energy": "O 77%"}, {"frequency_cm-1": 188, "symmetry": "A (∥ b)", "relative_intensity": 0, "raman_active": true, "kinetic_energy": "O 53%, As 44%", "motion": "turns As₂O₇ groups"}, {"frequency_cm-1": 200, "symmetry": "A (∥ b)", "relative_intensity": 9, "raman_active": true, "kinetic_energy": "O 54%, Fe 27%, As 19%", "motion": "bends As₂O₇ groups"}, {"frequency_cm-1": 213, "symmetry": "B (⊥ b)", "relative_intensity": 0, "raman_active": true, "kinetic_energy": "Fe 40%, Li 27%, O 18%"}, {"frequency_cm-1": 216, "symmetry": "B (⊥ b)", "relative_intensity": 24, "raman_active": true, "kinetic_energy": "O 53%, Fe 32%"}, {"frequency_cm-1": 259, "symmetry": "B (⊥ b)", "relative_intensity": 14, "raman_active": true, "kinetic_energy": "O 53%, As 30%, Li 16%", "motion": "bends As₂O₇ groups"}, {"frequency_cm-1": 268, "symmetry": "B (⊥ b)", "relative_intensity": 44, "raman_active": true, "kinetic_energy": "O 71%, Li 17%", "motion": "bends As₂O₇ groups"}, {"frequency_cm-1": 293, "symmetry": "A (∥ b)", "relative_intensity": 4, "raman_active": true, "kinetic_energy": "O 61%, As 25%", "motion": "bends As₂O₇ groups"}, {"frequency_cm-1": 297, "symmetry": "B (⊥ b)", "relative_intensity": 18, "raman_active": true, "kinetic_energy": "O 77%", "motion": "bends As₂O₇ groups"}, {"frequency_cm-1": 336, "symmetry": "A (∥ b)", "relative_intensity": 3, "raman_active": true, "kinetic_energy": "O 62%, Li 29%", "motion": "bends As₂O₇ groups"}, {"frequency_cm-1": 345, "symmetry": "A (∥ b)", "relative_intensity": 14, "raman_active": true, "kinetic_energy": "O 56%, Fe 34%", "motion": "stretches Fe–O"}, {"frequency_cm-1": 347, "symmetry": "B (⊥ b)", "relative_intensity": 8, "raman_active": true, "kinetic_energy": "Li 51%, O 38%"}, {"frequency_cm-1": 364, "symmetry": "A (∥ b)", "relative_intensity": 0, "raman_active": true, "kinetic_energy": "O 49%, As 35%, Li 16%", "motion": "bends As₂O₇ groups"}, {"frequency_cm-1": 378, "symmetry": "A (∥ b)", "relative_intensity": 16, "raman_active": true, "kinetic_energy": "O 42%, Li 40%"}, {"frequency_cm-1": 383, "symmetry": "B (⊥ b)", "relative_intensity": 14, "raman_active": true, "kinetic_energy": "Fe 37%, O 30%, As 28%", "motion": "stretches Fe–O"}, {"frequency_cm-1": 410, "symmetry": "B (⊥ b)", "relative_intensity": 11, "raman_active": true, "kinetic_energy": "O 92%", "motion": "bends As₂O₇ groups"}, {"frequency_cm-1": 426, "symmetry": "A (∥ b)", "relative_intensity": 0, "raman_active": true, "kinetic_energy": "O 85%", "motion": "bends As₂O₇ groups"}, {"frequency_cm-1": 469, "symmetry": "A (∥ b)", "relative_intensity": 19, "raman_active": true, "kinetic_energy": "O 92%", "motion": "bends As₂O₇ groups"}, {"frequency_cm-1": 474, "symmetry": "B (⊥ b)", "relative_intensity": 22, "raman_active": true, "kinetic_energy": "O 81%", "motion": "bends As₂O₇ groups"}, {"frequency_cm-1": 531, "symmetry": "A (∥ b)", "relative_intensity": 7, "raman_active": true, "kinetic_energy": "O 70%, As 29%", "motion": "stretches As–O symmetrically"}, {"frequency_cm-1": 777, "symmetry": "B (⊥ b)", "relative_intensity": 64, "raman_active": true, "kinetic_energy": "O 91%", "motion": "stretches As–O"}, {"frequency_cm-1": 815, "symmetry": "B (⊥ b)", "relative_intensity": 100, "raman_active": true, "kinetic_energy": "O 78%, As 21%", "motion": "stretches As–O antisymmetrically"}, {"frequency_cm-1": 818, "symmetry": "A (∥ b)", "relative_intensity": 55, "raman_active": true, "kinetic_energy": "O 84%, As 16%", "motion": "stretches As–O antisymmetrically"}, {"frequency_cm-1": 845, "symmetry": "A (∥ b)", "relative_intensity": 5, "raman_active": true, "kinetic_energy": "O 83%, As 17%", "motion": "stretches As–O antisymmetrically"}, {"frequency_cm-1": 868, "symmetry": "B (⊥ b)", "relative_intensity": 6, "raman_active": true, "kinetic_energy": "O 86%", "motion": "stretches As–O antisymmetrically"}, {"frequency_cm-1": 909, "symmetry": "B (⊥ b)", "relative_intensity": 19, "raman_active": true, "kinetic_energy": "O 97%", "motion": "stretches As–O"}, {"frequency_cm-1": 922, "symmetry": "A (∥ b)", "relative_intensity": 39, "raman_active": true, "kinetic_energy": "O 94%", "motion": "stretches As–O"}]}, "ground_state": {"method": "r²SCAN+U", "program": "dft", "energy_above_hull_meV_per_atom": 0, "magnetic_order": "antiferromagnetic"}, "notes_on_the_results": {"notes": ["The Born charges, as means over directions and each element's atoms, are 1.21 for Li, 4.06 for Fe, 4.10 for As and −1.92 for O. A line's dipole needn't follow from the mean Born charges, since their principal values run from −3.71 to −1.08 for O.", "The polar mode at 18 cm⁻¹ is so soft that a small error in the forces would move it far.", "The lowest vibration at Γ, at 18 cm⁻¹, is too near zero to tell whether the crystal would distort.", "The stiffness against its softest strain is too small, or too uncertain, to tell whether the structure is mechanically stable."]}, "run_times": {"this_property": ["r²SCAN+U finite-difference Γ-point phonons with their ground state (22 atoms, 45 k-points, spin-polarised): 5.3 min on 16 vCPUs (AMD EPYC).", "r²SCAN+U single point with Berry-phase polarisation, 37 runs (22 atoms, 75 k-points, spin-polarised): 13 to 30 s each on 16 vCPUs, summing to 14 min.", "HSE06 single point (22 atoms, 12 k-points, spin-polarised): 25 s on 16 vCPUs (AMD EPYC).", "HSE06 DFPT permittivity and Born charges with their ground state (22 atoms, 12 k-points, further k-points of its own for the field's response, spin-polarised): 3.5 min on 16 vCPUs (AMD EPYC).", "Together these used 6.1 vCPU-hours."]}}